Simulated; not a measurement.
{"formula": "Ca3Cu3(AsO4)4", "space_group": "C2", "property": "magnetic ground state among collinear orders", "method": {"name": "r²SCAN", "program": "dft", "known_error": "On insulators without a U in our tests, it told rightly whether a magnet has a net moment or is an antiferromagnet in 124 of 135, missed measured ordered moments by 0.4 μB on average, and gave an order to 9 of 22 that really have none. Its competing phases and elements may have used any of our builds. Put on one zero, their energies agreed within 0.13 meV per atom in nine of ten, but about one magnetic run in fifty ended in another state."}, "notes": ["The moments are spins alone, and a site's is that within a sphere whose radius is about 0.4 of its atom's shortest bond.", "A label such as Cu1 counts that element's sites, in the structure's order."], "caution": "Some of these results are doubtful; see the notes after them.", "structure": {"cell": {"a": 16.884, "b": 5.082, "c": 9.185, "beta": 116.95}, "sites": [["Ca", "2a", 0, 0, 0], ["Ca", "4c", 0.2301, 0.4949, 0.7063], ["Cu", "2b", 0, 0.5007, 0.5], ["Cu", "4c", 0.1195, 0.0185, 0.7929], ["As", "4c", 0.0955, 0.0175, 0.4335], ["As", "4c", 0.1582, 0.5065, 0.0367], ["O", "4c", 0.0032, 0.0464, 0.2528], ["O", "4c", 0.0889, 0.2273, 0.5765], ["O", "4c", 0.0967, 0.6616, 0.1079], ["O", "4c", 0.0983, 0.717, 0.5155], ["O", "4c", 0.1441, 0.6157, 0.8521], ["O", "4c", 0.1454, 0.1733, 0.0325], ["O", "4c", 0.1864, 0.1004, 0.4209], ["O", "4c", 0.2356, 0.0683, 0.8153]], "relaxed_in": "r²SCAN", "starting_structure": "a calculated one from the Open Quantum Materials Database"}, "values": {"magnetic_order": "ferrimagnetic", "kind_of_order_is_decided_in_this_method": false, "net_moment_μB_per_formula_unit": 1.0, "magnetisation_T": 0.033, "site_moments_μB": {"Cu1": -0.67, "Cu2": 0.68, "O1": 0.05, "O4": -0.05, "O5": 0.03, "O8": 0.07}, "list_of_orders": [{"order": "spins opposed in all of the Cu1–Cu2 pairs at 3.52 Å, none at 3.65 Å, half of the Cu2–Cu2 pairs at 5.01 Å and all at 6.68 Å", "energy_meV_per_magnetic_atom": -7.6}, {"order": "spins opposed in all of the Cu1–Cu2 pairs at 3.52 Å, all at 3.65 Å, none of the Cu2–Cu2 pairs at 5.01 Å and all at 6.68 Å", "energy_meV_per_magnetic_atom": -7.1}, {"order": "the ground state's order (spins opposed in all of the Cu1–Cu2 pairs at 3.52 Å, all at 3.65 Å, none of the Cu2–Cu2 pairs at 5.01 Å and none at 6.68 Å)", "energy_meV_per_magnetic_atom": -7.1}, {"order": "parallel spins", "energy_meV_per_magnetic_atom": 0}]}, "ground_state": {"method": "r²SCAN", "program": "dft", "energy_above_hull_meV_per_atom": 29}, "notes_on_the_results": {"notes": ["By their coarse meshes of k-points, the list's energies can be several meV off.", "Another structure of this formula, a measured one (COD 2002708) in space group P2_1/c, lies 22 meV per atom below the crystal.", "The magnetic order is undecided, since the lowest states are too close to rank with confidence. One of them has opposed spins and no net moment, and the values are for another. Spins are opposed in all of the Cu1–Cu2 pairs at 3.52 Å and in all at 3.65 Å.", "No state is clearly lower than this one, of those found from 12 collinear starts. The list's distances and energies, per Cu, are from rougher runs with fewer k-points, on the structure relaxed from parallel spins. With the two compared states relaxed and with the full k-points, this state lies 7.9 meV per Cu below parallel spins. The gap depends on the order: in r²SCAN and on the same k-points, another state, with opposed spins and no net moment, has a gap that is 0.12 eV wider. The list leaves out further states, from −7.0 up.", "Without a U, the gap in r²SCAN of a compound with moments on an open d shell can be several times too narrow."]}}